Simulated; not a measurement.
{"formula": "Cd2GeSiP4", "space_group": "I-4", "property": "point defect", "of": {"defect": "In on Cd's site", "site": ["Cd", "2a", 0, 0, 0]}, "method": {"name": "r²SCAN supercell at one k-point, searched from several starting structures in PBEsol, corrected for its size, and set against HSE06's band edges", "program": "VASP 6.6.1, with our DFT code for the band edges and the permittivity, and pydefect 0.10.1 for the correction", "known_error": "Twenty donors' levels were 0.15 eV from measured ones on average, but the seven deeper than 0.1 eV were 0.4 off and the worst 1.4; formation energies were 0.5 eV off for Schottky and Frenkel pairs, nearly all in halides, and a like calculation of neutral oxygen vacancies was 0.8 eV off."}, "notes": ["Only the nearest neighbours are listed, so longer bonds may be left out.", "The remaining notes are on the crystal's structure and ground state.", "The gap in r²SCAN is typically 20 to 30% too narrow, by our tests."], "structure": {"cell": {"a": 5.728, "c": 10.65}, "sites": [["Cd", "2a", 0, 0, 0], ["Cd", "2c", 0, 0.5, 0.25], ["Ge", "2b", 0, 0, 0.5], ["Si", "2d", 0, 0.5, 0.75], ["P", "8g", 0.2101, 0.2561, 0.628]], "relaxed_in": "r²SCAN", "starting_structure": "a calculated one from the Open Quantum Materials Database"}, "values": {"host_band_gap_eV": 2.08, "stable_charges": [1, 0], "transition_levels": [{"charges": "+1/0", "above_valence_band_eV": 2.05, "below_conduction_band_eV": 0.03, "kind": "shallow donor"}], "formation_energy_with_fermi_level_at_valence_band_top_eV": {"+1": -0.76, "0": 1.29, "-3": 8.2}, "formation_energy_with_fermi_level_in_mid_gap_eV": 0.28, "growth_for_these_energies": {"favours_the_defect": "most", "chemical_potentials_from_elements_at_0_K_eV": {"In": -0.76, "Cd": -0.64}, "in_equilibrium_with": ["solid CdSiP₂ from the Materials Project", "solid GeP from the Materials Project", "solid InP from the Materials Project"]}}, "ground_state": {"method": "r²SCAN", "program": "our DFT code", "energy_above_hull_meV_per_atom": 0, "magnetic_order": "none"}, "notes_on_the_results": {"notes": ["Charges from +1 to −3 were calculated, in a supercell of 48 atoms whose images lie 10.5 Å apart. There, at one mean-value k-point, away from Γ, VASP relaxed 22 defect structures with PBEsol, and then, with r²SCAN, the best at each charge that the defect held. A relaxation stops, often at its first step in the second functional, once it is predicted to gain under 4 meV more in the first or 8 meV in the second, and that gain is counted. One that runs out of steps may have up to 50 meV left. The size correction (after Kumagai and Oba) uses a static permittivity of 12.5 to 12.8 by axis. Of two sites it is on the one that is lowest at a charge of +1, by 0.02 eV in PBEsol. Its other charges were started only there, and on another site its levels may differ.", "Aligned by the mean electrostatic potential, HSE06's valence-band top lies 0.28 eV below r²SCAN's, and its conduction-band bottom 0.18 eV above r²SCAN's, whose gap is 1.63 eV with the supercell's settings. Unless it is said below, a deep level stays put while those edges move, so its depth changes by that edge's shift.", "The level (+1/0) is shallow: no deeper state of its electron was found by a search that began in PBEsol, and a hydrogen-like model with a calculated band mass of 0.34 free-electron masses binds it by roughly 0.029 eV. No negative state was found to be stable in the gap (though the crossing (+1/−3) lies only 0.16 eV inside the conduction band).", "At a charge of +1, it has 4 P at 2.55 Å, where Cd had 4 P at 2.56 Å.", "At a charge of −3 it or the atoms near it can rearrange, but the best such structure that was found misses being stable by 0.66 eV where it comes nearest: it has 4 P at 2.74 to 3.11 Å, 1 Ge at 2.95 Å and 1 Si at 3.21 Å, where Cd had 4 P at 2.56 Å, and lies 0.8 Å off the site, and one P atom has moved 1.3 Å away from the defect's site.", "With the Fermi level less than 0.76 eV above the valence-band top its energy is below zero, so it would form until it had pushed the Fermi level back."]}, "run_times": {"this_property": ["Our DFT code, r²SCAN single point (8 atoms, 4×4×4 k-mesh): 10 s on 4 vCPUs (AMD EPYC).", "Our DFT code, HSE06 single point with band energies (8 atoms, 4×4×4 k-mesh, bands at 1 k-point): 28 s on 16 vCPUs (AMD EPYC).", "Our DFT code, r²SCAN single point with band energies (8 atoms, 5×5×5 k-mesh, bands at 4 k-points): 7 s on 4 vCPUs (AMD EPYC).", "Our DFT code, r²SCAN DFPT Γ-point phonons, permittivity and Born charges with their ground state (8 atoms, 5×5×5 k-mesh, further k-points of its own for the field's response): 30 s on 16 vCPUs (AMD EPYC).", "pydefect, finite-size charge corrections, 24 runs: 2 to 3 s each on 4 vCPUs, summing to 55 s.", "Its runs, timed or not, include those on the perfect crystal, and any on an element, but not those behind its hull of competing phases."]}}